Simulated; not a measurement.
{"formula": "Y", "space_group": "P6_3/mmc", "property": "sound speeds, the Debye temperature, and rough estimates of the thermal conductivity", "method": {"name": "Christoffel's equation for sound, starting from the crystal as relaxed in r²SCAN", "program": "VASP 6.6.1", "run_in": "r²SCAN", "by_quantity": ["Debye temperature, longitudinal speed of sound, transverse speed of sound: r²SCAN, from the elastic constants"], "in_general": "The elastic constants, from strained cells in the ground state's own method, give the speeds and the Debye temperature. Cahill's model gives the conductivity of a glass, and Slack's formula a rough one for the crystal, with no scattering calculated and the anharmonicity guessed from Poisson's ratio. In our test on 51 measured crystals, with r²SCAN's elastic constants, Slack's was typically off by a factor of 2.6, either way. The ground state's own program gives the stresses. Our own scripts fit the elastic constants to them, and apply the published formulas."}, "structure": {"cell": {"a": 3.641, "c": 5.885}, "sites": [["Y", "2c", "1/3", "2/3", 0.25]], "relaxed_in": "r²SCAN", "starting_structure": "a measured one from the Crystallography Open Database"}, "values": {"longitudinal_sound_speed_of_a_polycrystal_in_km/s": 4.27, "shear_sound_speed_of_a_polycrystal_in_km/s": 2.56, "Debye_mean_of_the_sound_speeds_in_km/s": 2.83, "highest_sound_speed_in_any_direction_in_km/s": 4.38, "lowest_sound_speed_in_any_direction_in_km/s": 2.49, "acoustic_impedance_of_a_polycrystal_in_MRayl": 18.7, "Debye_temperature_from_the_elastic_constants_in_K": 261, "least_lattice_thermal_conductivity_at_300_K_by_Cahill's_model_in_W/(m_K)": 0.48, "lattice_thermal_conductivity_at_300_K_by_Slack's_formula_in_W/(m_K)": null}, "notes_on_the_results": {"notes": ["Sound, from the elastic constants by VASP's r²SCAN: in a polycrystal 4.27 km/s lengthwise and 2.56 in shear, from a bulk modulus of 41.6 GPa, a shear modulus of 28.7 GPa and a density of 4.37 g/cm³. Its acoustic impedance is 18.7 MRayl.", "The three waves' speeds in km/s are 4.36, 2.50 and 2.49 along a; 4.38, 2.50 and 2.50 along c. Over all directions they range from 2.49 to 4.38.", "Debye temperature: 261 K, from a mean speed of 2.83 km/s, which is over the single crystal's directions and weights the slowest waves most.", "Cahill's model gives 0.48 W/(m K) at 300 K for the conductivity that its lattice would have as a glass, which is roughly the least that it could have.", "In r²SCAN it is a metal, whose electrons carry and scatter heat, so Slack's estimate is left out."]}, "run_times": {"this_calculation": ["The learned potential PET-OMat, finite-difference Hessian to precondition DFT's relaxation, 5 runs (2 atoms): 1 to 10 s each on 4 vCPUs (AMD EPYC), summing to 23 s.", "VASP, r²SCAN relaxation in a fixed cell for the elastic constants, 3 runs (2 atoms, 6,776 k-points, spin-polarised, 1 step): 1.8 to 3.9 min each on 16 vCPUs (AMD EPYC), summing to 7.7 min.", "VASP, r²SCAN relaxation in a fixed cell for the elastic constants, 2 runs (2 atoms, 6,776 k-points, spin-polarised, 3 steps): 31 to 38 min each on 32 vCPUs (Intel Xeon).", "Together these used 39 vCPU-hours."]}}